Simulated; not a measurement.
{"formula": "K4PdAs2S8", "space_group": "P-1", "property": "orbital make-up of the electronic states", "method": {"name": "r²SCAN+rVV10, with Löwdin's projections of the states", "program": "our DFT code", "known_error": "In our tests on 61 crystals, our DFT code and VASP agreed within 0.05 eV on a centre and 1 point on a share nine times in ten, but another choice of orbitals often changes a share by 10 to 60% of itself, and typically moves a centre by 0.1 eV, or by 0.3 for an early metal's d and 0.7 for a metal's p."}, "notes": ["Our DFT code projects the states on free atoms' orbitals, made orthogonal by Löwdin's method, and our own script averages over energy, so counts and shares are approximate.", "A shell's centre is the mean energy of the middle 80% of its filled states, over all its element's atoms, and its marks are the means around their 10% and 90% points. Its count includes its share of the bonds, so a formally empty shell has one too.", "Energies are from the valence-band top, and states are counted down to −12 eV, or −17 for K 3p, As 4s, As 4p and S 3p. A shell may have gaps between its marks, so its centre is a mean and needn't be a level. Weight in a distant band can pull a mark far out, and the centre too.", "The shares of the highest filled and the lowest empty state are means over any states that are degenerate with them. Those within 0.3 eV can differ, since a flatter band nearby can outweigh that state.", "The rest of the states lies in shells that aren't named, such as most elements' outer s, or in no orbital, as between the atoms. Most metals' empty p shells aren't projected on, so their neighbours' counts and shares take in part of that weight.", "The remaining notes are on the crystal's structure and ground state.", "The gap in r²SCAN+rVV10 is typically 20 to 30% too narrow, by our tests."], "values": {"filled_shells": {"K 3p": {"electrons_per_atom": 6.0, "centre_eV": -12.92, "lower_mark_eV": -13.1, "upper_mark_eV": -12.5}, "Pd 4d": {"electrons_per_atom": 8.9, "centre_eV": -2.12, "lower_mark_eV": -4.6, "upper_mark_eV": -0.3}, "As 4s": {"electrons_per_atom": 1.4, "centre_eV": -12.76, "lower_mark_eV": -15.5, "upper_mark_eV": -8.0}, "As 4p": {"electrons_per_atom": 2.7, "centre_eV": null, "lower_mark_eV": null, "upper_mark_eV": -3.4}, "S 3p": {"electrons_per_atom": 4.7, "centre_eV": -2.08, "lower_mark_eV": -5.2, "upper_mark_eV": -0.5}}, "shares_within_0.3_eV_of_the_valence_band_top_percent": {"S 3p": 69, "Pd 4d": 28, "the rest": 2}, "shares_within_0.3_eV_of_the_conduction_band_bottom_percent": {"S 3p": 53, "Pd 4d": 30, "As 4s": 3, "As 4p": 3, "the rest": 12}, "shares_of_the_highest_filled_state_percent": {"S 3p": 74, "Pd 4d": 24, "the rest": 2}, "shares_of_the_lowest_empty_state_percent": {"S 3p": 50, "Pd 4d": 30, "As 4s": 4, "As 4p": 3, "the rest": 13}}, "structure": {"cell": {"a": 6.366, "b": 6.894, "c": 9.089, "alpha": 88.05, "beta": 82.96, "gamma": 84.06}, "sites": [["K", "2i", 0.2477, 0.7902, 0.5292], ["K", "2i", 0.2985, 0.3394, 0.1378], ["Pd", "1a", 0, 0, 0], ["As", "2i", 0.1717, 0.2782, 0.7359], ["S", "2i", 0.1497, 0.8136, 0.1902], ["S", "2i", 0.2133, 0.5531, 0.8238], ["S", "2i", 0.2476, 0.266, 0.4994], ["S", "2i", 0.331, 0.0377, 0.8615]], "relaxed_in": "r²SCAN+rVV10", "starting_structure": "a calculated one from the Open Quantum Materials Database"}, "ground_state": {"method": "r²SCAN+rVV10", "program": "our DFT code", "energy_above_hull_meV_per_atom": 0, "magnetic_order": "none"}, "notes_on_the_results": {"notes": ["Part of As 4p lies far down, among the s bands, which pull its lower mark down to −12.7 eV, and can pull its centre too, which comes out at −6.75 eV, so neither is given as a value.", "The highest energy at which K 3p holds most of the states is −12.77 eV, and the next band begins 0.05 eV above that."]}, "run_times": {"this_property": ["Our DFT code, r²SCAN+rVV10 single point with density of states (15 atoms, 48 k-points, 432-point k-mesh for the density of states): 70 s on 16 vCPUs (Intel Xeon)."]}}